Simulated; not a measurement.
{"material": "amorphous SiO₂/largely crystalline HfO₂ with an oxide layer of 75% Al and 25% Ga", "family": "dipole layers between amorphous silica and largely crystalline hafnia", "design": {"dopant": "Ga", "codopant": "Al", "share": 75}, "added_cations_1e14_per_cm2": {"Al": 5.44, "Ga": 1.81}, "method": "Learned potentials made this structure. NEP89 quenched the two films, and PET-MAD relaxed them, and then, with every mass set to 25 u, melted the middle of the stack at 5000 K, held it at 3200 K for 4.5 ps, cooled it to 1400 K in 9 ps and then to 100 K, and relaxed it. r²SCAN at 500 eV (PAW, Γ point, dipole correction) then relaxed it for up to 12 steps, towards 0.12 eV/Å. Atoms tagged 0 stayed where the potentials put them, and those tagged 2 moved as one body. The undoped stacks' and crystalline oxides' values were calculated beforehand in the DFT code, with the same PAW files. A threshold shift is the vacuum step of a blank, which is the same stack with a layer of HfO₂, less this stack's.", "check_against_measurements": "This method missed its check: for six elements, differences between mean shifts were 0.32 V off, where 0.25 was allowed and predicting no change gives 0.44. That supports a large change's direction, and not its size. The other quantities are unchecked. Measured with Al alone, in other stacks: +40 mV for each 10¹⁴/cm² (Suarez-Segovia et al., IEEE Electron Device Letters), and +0.12 V for 0.56 nm of its oxide (Zheng et al., IEEE Transactions on Electron Devices, 2022). No measured shift was compared for Ga.", "limits": "There is no silicon channel, gate metal or fixed charge, and the layer was put at the interface by hand. The potentials have no explicit long-range electrostatics. PET-MAD's energies favour large dipoles more than r²SCAN's do, so it probably exaggerates differences between layers. The slab's free faces can set its gap. The melt's height is fixed by an assumed volume for each oxide, which the added thickness mostly repeats.", "note": "This is one small glass. Its step scatters from glass to glass by 0.6 to 1.2 V, depending on the layer, so only the mean of many is a prediction. A state's shares are as the DFT code divides it among the atoms, and another division would give other shares.", "zero_of_the_shifts": "The blank only adds HfO₂ to HfO₂, which should shift nothing, yet its vacuum step lies 0.26 ± 0.05 V from that of the stack with no layer, for an unknown cause. So the zero of these shifts is unsure by about that much, and those from the blank were mostly more negative than the measured ones.", "threshold_shift_of_all_cells_V": {"mean": 0.193, "standard_error": 0.076, "cells": 128, "mean_from_the_stack_with_no_layer": 0.458}, "r2SCAN": {"vacuum_step_hafnia_less_silica_eV": -1.592, "slab_gap_eV": 4.346, "highest_filled_state_shares": {"O": 0.94, "Si": 0.0, "Hf": 0.05, "Al": 0.0, "Ga": 0.01}, "lowest_empty_state_shares": {"O": 0.39, "Si": 0.0, "Hf": 0.61, "Al": 0.0, "Ga": 0.0}, "threshold_shift_V": 0.302, "largest_force_left_eV_per_angstrom": 0.102, "dopants": {"Al": {"effective_coordination_number": 4.14, "oxygen_bond_angstrom": 1.791, "share_of_its_oxygens_on_Si": 0.25, "share_of_its_oxygens_on_Hf": 0.6}, "Ga": {"effective_coordination_number": 4.86, "oxygen_bond_angstrom": 1.911, "share_of_its_oxygens_on_Si": 0.0, "share_of_its_oxygens_on_Hf": 0.89}}, "Si_O_Si_bridges": 44, "oxygens_on_one_Si": 8, "O_O_bonds": 0}, "structure_from_the_learned_potentials": {"cell_angstrom": [10.5, 10.5, 29.0], "elements": "O Si O Si O O O Si Si Si Si O O O O O O O Si O O O O O O O O Si Si O O O Si Si Si Si O O O O O Si O Si Si O O Si O O O Si Si Si O O Si O O O O O O O O O O Si Si O O Si O O O Hf Hf O O O O Hf Hf O O Hf O O O Hf Hf O Hf O O O O O O Hf Hf Hf O Hf Hf O O O O O O O O O Hf Hf Hf O O O O Hf Hf O O O Hf O O Hf O Hf Hf O Hf O O O O Hf O O O O Al Ga O Al O O O Al O O Ga O O O O Al O Al O Al", "tags": "00011100100010000111001100100010110000110000111000011111110011111011111012211122112222122111112111222211121111111112222122222211112121212212222211111111111111111111", "positions_angstrom": [[5.39, 8.342, 6.129], [2.246, 3.444, 6.213], [2.34, 6.485, 8.197], [1.934, 9.236, 13.11], [9.064, 5.208, 10.946], [9.313, 9.395, 13.82], [1.194, 2.421, 5.496], [0.856, 8.887, 6.712], [7.788, 4.378, 10.384], [4.861, 2.137, 6.828], [2.404, 6.354, 6.568], [0.125, 1.775, 7.821], [9.587, 9.14, 10.842], [1.341, 10.381, 6.274], [5.27, 7.155, 8.445], [6.27, 3.005, 6.84], [5.158, 4.375, 8.688], [3.077, 4.015, 10.029], [1.135, 1.554, 11.76], [3.596, 6.346, 11.267], [3.773, 2.955, 5.921], [7.704, 4.504, 8.723], [2.588, 1.52, 16.131], [3.958, 4.245, 12.456], [3.962, 6.274, 6.199], [1.108, 8.76, 8.309], [2.49, 8.313, 10.231], [6.443, 4.4, 7.692], [5.823, 9.786, 6.743], [7.312, 9.922, 6.154], [7.744, 0.341, 10.677], [1.628, 7.661, 5.973], [5.977, 2.939, 14.696], [9.714, 8.503, 12.324], [0.986, 2.712, 8.801], [5.941, 8.342, 9.3], [6.418, 5.698, 6.7], [5.719, 9.681, 8.372], [1.743, 0.15, 12.342], [0.784, 8.234, 12.562], [4.353, 1.982, 8.379], [0.433, 1.247, 6.317], [5.031, 0.62, 6.269], [8.786, 10.09, 6.707], [8.403, 1.494, 11.626], [5.127, 8.438, 10.695], [3.383, 8.638, 12.674], [1.553, 7.498, 9.211], [9.752, 8.802, 6.444], [9.444, 0.815, 5.855], [1.853, 4.984, 5.878], [2.919, 4.897, 11.382], [0.104, 5.164, 10.475], [3.691, 7.942, 11.238], [10.03, 1.413, 11.684], [1.585, 2.578, 12.987], [5.438, 3.777, 11.902], [5.124, 2.646, 10.764], [0.121, 3.906, 9.448], [8.699, 10.322, 8.322], [7.522, 8.319, 9.599], [6.413, 4.868, 11.137], [8.007, 2.854, 10.867], [0.36, 6.632, 9.836], [1.529, 1.877, 10.171], [2.088, 3.343, 7.812], [1.3, 4.994, 11.597], [8.419, 9.671, 9.804], [4.364, 3.199, 9.446], [7.974, 1.244, 13.147], [6.233, 3.219, 13.136], [5.295, 6.881, 6.843], [3.513, 0.321, 19.255], [7.716, 0.552, 23.5], [7.388, 9.302, 21.687], [4.877, 5.953, 19.384], [7.254, 0.571, 17.881], [9.332, 8.56, 17.318], [10.157, 0.557, 23.45], [4.86, 9.308, 21.491], [7.421, 3.186, 15.371], [1.907, 0.93, 18.168], [1.026, 4.052, 21.976], [2.465, 4.051, 23.502], [4.907, 7.556, 23.449], [8.862, 5.802, 23.076], [8.709, 7.524, 19.45], [7.716, 4.052, 23.504], [2.139, 2.302, 21.688], [9.682, 2.418, 19.467], [7.499, 7.386, 17.539], [3.986, 9.783, 16.67], [9.02, 2.66, 16.253], [6.063, 0.586, 19.827], [2.466, 0.551, 23.502], [8.691, 5.675, 17.473], [3.921, 7.063, 15.308], [0.746, 0.674, 19.828], [7.388, 2.303, 21.689], [3.611, 5.801, 23.077], [3.612, 9.3, 23.076], [6.276, 4.053, 21.977], [3.574, 7.744, 19.197], [9.684, 5.72, 19.428], [4.878, 9.272, 19.304], [2.138, 9.302, 21.688], [2.957, 2.74, 18.643], [0.693, 5.708, 17.903], [8.187, 0.64, 16.052], [0.766, 4.038, 19.823], [8.167, 2.433, 18.035], [5.536, 4.034, 19.729], [3.156, 5.49, 18.316], [5.41, 1.552, 17.533], [4.728, 2.187, 19.366], [1.025, 0.552, 21.977], [8.862, 2.302, 23.078], [10.157, 4.057, 23.446], [10.111, 2.309, 21.492], [5.687, 6.137, 17.548], [7.717, 7.552, 23.501], [1.026, 7.552, 21.974], [8.862, 9.302, 23.076], [2.466, 7.55, 23.5], [10.11, 9.311, 21.49], [10.11, 5.811, 21.491], [4.093, 5.437, 16.281], [8.698, 4.105, 19.87], [8.756, 0.325, 19.247], [1.434, 2.777, 14.974], [2.138, 5.8, 21.687], [9.968, 9.208, 19.214], [6.276, 7.552, 21.976], [0.379, 2.514, 17.717], [6.275, 0.551, 21.975], [10.296, 4.098, 15.463], [7.389, 5.801, 21.69], [10.157, 7.557, 23.447], [0.856, 7.568, 19.743], [3.611, 2.301, 23.078], [4.861, 2.308, 21.493], [4.906, 4.056, 23.449], [4.907, 0.554, 23.448], [4.86, 5.811, 21.492], [4.316, 0.942, 16.186], [10.168, 5.708, 16.318], [10.255, 7.241, 15.304], [2.061, 7.014, 18.521], [1.859, 9.222, 14.762], [10.272, 1.558, 14.966], [6.037, 7.535, 19.882], [8.719, 7.713, 14.473], [8.78, 7.285, 12.778], [7.462, 7.54, 15.598], [1.76, 4.071, 18.11], [5.259, 1.51, 14.87], [1.908, 7.78, 16.939], [0.754, 9.94, 17.544], [6.449, 9.199, 17.934], [0.411, 8.607, 16.369], [5.025, 4.103, 15.294], [8.892, 0.514, 14.402], [2.328, 4.271, 16.164], [3.141, 8.507, 15.848]]}, "structure_after_r2SCAN": {"cell_angstrom": [10.5, 10.5, 29.0], "elements": "O Si O Si O O O Si Si Si Si O O O O O O O Si O O O O O O O O Si Si O O O Si Si Si Si O O O O O Si O Si Si O O Si O O O Si Si Si O O Si O O O O O O O O O O Si Si O O Si O O O Hf Hf O O O O Hf Hf O O Hf O O O Hf Hf O Hf O O O O O O Hf Hf Hf O Hf Hf O O O O O O O O O Hf Hf Hf O O O O Hf Hf O O O Hf O O Hf O Hf Hf O Hf O O O O Hf O O O O Al Ga O Al O O O Al O O Ga O O O O Al O Al O Al", "tags": "00011100100010000111001100100010110000110000111000011111110011111011111012211122112222122111112111222211121111111112222122222211112121212212222211111111111111111111", "positions_angstrom": [[5.39, 8.342, 6.129], [2.246, 3.444, 6.213], [2.34, 6.485, 8.197], [1.879, 9.149, 12.981], [9.077, 5.139, 10.961], [9.359, 9.275, 13.64], [1.194, 2.421, 5.496], [0.856, 8.887, 6.712], [7.786, 4.359, 10.37], [4.861, 2.137, 6.828], [2.404, 6.354, 6.568], [0.125, 1.775, 7.821], [9.64, 9.141, 10.725], [1.341, 10.381, 6.274], [5.27, 7.155, 8.445], [6.27, 3.005, 6.84], [5.158, 4.375, 8.688], [3.068, 4.013, 10.027], [1.114, 1.493, 11.648], [3.594, 6.331, 11.265], [3.773, 2.955, 5.921], [7.704, 4.504, 8.723], [2.653, 1.361, 15.895], [3.975, 4.241, 12.453], [3.962, 6.274, 6.199], [1.108, 8.76, 8.309], [2.542, 8.31, 10.187], [6.443, 4.4, 7.692], [5.823, 9.786, 6.743], [7.312, 9.922, 6.154], [7.701, 0.277, 10.653], [1.628, 7.661, 5.973], [5.995, 2.786, 14.559], [9.742, 8.415, 12.158], [0.986, 2.712, 8.801], [5.941, 8.342, 9.3], [6.418, 5.698, 6.7], [5.719, 9.681, 8.372], [1.634, 0.063, 12.251], [0.805, 8.095, 12.395], [4.353, 1.982, 8.379], [0.433, 1.247, 6.317], [5.031, 0.62, 6.269], [8.786, 10.09, 6.707], [8.382, 1.465, 11.538], [5.164, 8.416, 10.713], [3.378, 8.641, 12.629], [1.553, 7.498, 9.211], [9.752, 8.802, 6.444], [9.444, 0.815, 5.855], [1.853, 4.984, 5.878], [2.92, 4.881, 11.386], [0.111, 5.15, 10.488], [3.717, 7.919, 11.212], [10.012, 1.418, 11.529], [1.632, 2.514, 12.825], [5.448, 3.786, 11.866], [5.113, 2.65, 10.747], [0.121, 3.906, 9.448], [8.699, 10.322, 8.322], [7.528, 8.289, 9.563], [6.417, 4.881, 11.108], [7.955, 2.811, 10.781], [0.369, 6.625, 9.855], [1.568, 1.831, 10.097], [2.088, 3.343, 7.812], [1.304, 4.982, 11.611], [8.412, 9.646, 9.767], [4.354, 3.201, 9.435], [8.008, 1.206, 13.066], [6.3, 3.211, 13.044], [5.295, 6.881, 6.843], [3.567, 0.157, 18.976], [7.756, 0.392, 23.226], [7.427, 9.142, 21.412], [4.921, 5.794, 19.114], [7.3, 0.406, 17.663], [9.387, 8.406, 17.029], [10.196, 0.397, 23.175], [4.899, 9.148, 21.216], [7.404, 3.067, 15.278], [1.962, 0.764, 17.916], [1.065, 3.892, 21.701], [2.504, 3.891, 23.228], [4.946, 7.396, 23.174], [8.901, 5.642, 22.801], [8.753, 7.373, 19.17], [7.755, 3.892, 23.23], [2.178, 2.142, 21.413], [9.732, 2.243, 19.211], [7.526, 7.227, 17.278], [4.04, 9.605, 16.379], [9.045, 2.521, 16.044], [6.109, 0.429, 19.558], [2.505, 0.391, 23.227], [8.717, 5.515, 17.212], [3.961, 6.906, 15.002], [0.801, 0.535, 19.563], [7.428, 2.143, 21.414], [3.65, 5.641, 22.802], [3.651, 9.14, 22.801], [6.315, 3.893, 21.702], [3.617, 7.586, 18.921], [9.719, 5.561, 19.162], [4.923, 9.106, 19.036], [2.177, 9.142, 21.413], [3.004, 2.586, 18.389], [0.726, 5.557, 17.653], [8.23, 0.496, 15.849], [0.811, 3.878, 19.556], [8.206, 2.261, 17.823], [5.584, 3.875, 19.449], [3.191, 5.326, 18.085], [5.455, 1.383, 17.268], [4.773, 2.038, 19.092], [1.064, 0.392, 21.702], [8.901, 2.142, 22.803], [10.196, 3.897, 23.171], [10.15, 2.149, 21.217], [5.699, 6.0, 17.271], [7.756, 7.392, 23.227], [1.065, 7.392, 21.699], [8.901, 9.142, 22.802], [2.505, 7.39, 23.225], [10.149, 9.151, 21.215], [10.149, 5.651, 21.216], [4.085, 5.314, 16.041], [8.757, 3.941, 19.606], [8.818, 0.145, 19.0], [1.462, 2.636, 14.8], [2.178, 5.64, 21.413], [10.026, 9.036, 18.932], [6.315, 7.392, 21.701], [0.426, 2.357, 17.45], [6.314, 0.391, 21.701], [10.305, 3.944, 15.221], [7.428, 5.641, 21.415], [10.196, 7.397, 23.172], [0.908, 7.405, 19.481], [3.65, 2.141, 22.803], [4.9, 2.148, 21.219], [4.945, 3.896, 23.174], [4.946, 0.394, 23.173], [4.899, 5.651, 21.217], [4.375, 0.767, 15.926], [10.206, 5.556, 16.069], [10.277, 7.069, 15.038], [2.101, 6.851, 18.259], [1.776, 9.08, 14.63], [10.322, 1.404, 14.767], [6.08, 7.372, 19.605], [8.73, 7.566, 14.254], [8.766, 7.216, 12.546], [7.457, 7.396, 15.347], [1.793, 3.913, 17.867], [5.313, 1.33, 14.604], [1.963, 7.578, 16.665], [0.837, 9.742, 17.315], [6.487, 9.04, 17.668], [0.482, 8.449, 16.08], [4.986, 3.874, 15.198], [8.945, 0.379, 14.23], [2.327, 4.141, 15.944], [3.179, 8.332, 15.582]]}, "run_times": ["melt and quench of 2 cells with the learned potential PET-MAD, 64 runs (164 atoms): 2,020 to 6,448 s each on 4 vCPUs (AMD EPYC, Intel Xeon).", "r²SCAN relaxation, 128 runs (164 atoms): 102 to 666 s each on 16 vCPUs (AMD EPYC, Intel Xeon).", "HSE06 single point, 4 runs (164 atoms): 408 to 1,128 s each on 16 vCPUs (AMD EPYC, Intel Xeon)."]}